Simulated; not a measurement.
{"formula": "UCoGe", "space_group": "P6_3/mmc", "property": "plasma frequency and Fermi velocity", "method": {"name": "r²SCAN", "program": "The DFT code and BoltzTraP2 26.3.1", "known_error": "In our tests on 28 metals, its plasma frequencies missed the measured ones by 13% in the median and were mostly too high, most of all in the magnets Fe and FeSn, at 1.7 and 2.6 times the measured."}, "notes": ["BoltzTraP2 interpolated the bands from 960 irreducible k-points. The sums over the Fermi surface are at 300 K, without spin–orbit coupling. The plasma frequency is Drude's, unscreened. All electrons are taken to have one mean free path λ, which isn't calculated. Correlations that make electrons heavier are left out.", "In reality an actinide's 5f bands are much changed by spin–orbit coupling and by correlation, which are left out, so these figures are only a rough guide wherever those bands reach the Fermi level.", "These are the figures of the magnetic order that is given, and can change much with that order.", "The remaining notes are on the crystal's structure and ground state.", "A real form can lie above another if it is made at high pressure or temperature. DFT can also misrank two forms, as r²SCAN puts rutile above anatase, and hcp Co above bcc.", "r²SCAN puts the magnetic metals Cr, Fe and Co too low in energy beside many of their compounds, so one that has been made can seem unstable, most of all where that element is among its competing phases.", "A partly filled 5f shell has several states in r²SCAN, and a calculation can end in one that is up to 0.1 eV per atom above the lowest, with another gap and another ranking of the magnetic orders. In our tests, r²SCAN's volumes for metals with moments on uranium ran from 4% too small to 7% too large.", "DFT can miss strong correlation in the 5f bands of uranium, so the real states at the Fermi level may be quite different.", "r²SCAN can give a metal moments that are too large, or that the real one lacks, and can choose the wrong order."], "caution": "The crystal's structure or ground state is in some doubt; see the notes after the results.", "values": {"plasma_frequency_eV": 1.25, "rms_fermi_velocity_1e5_m_per_s": 1.48, "resistivity_times_mean_free_path_1e-16_ohm_m2": 50.0, "lowest_plasma_frequency_eV": 1.13, "highest_plasma_frequency_eV": 1.31, "resistivity_times_mean_free_path_along_best_axis_1e-16_ohm_m2": 46.6, "resistivity_times_mean_free_path_along_worst_axis_1e-16_ohm_m2": 58.4, "spin_polarisation_of_current_percent": 78}, "structure": {"cell": {"a": 4.222, "c": 6.988}, "sites": [["U", "2a", 0, 0, 0], ["Co", "2c", "1/3", "2/3", 0.25], ["Ge", "2d", "1/3", "2/3", 0.75]], "relaxed_in": "r²SCAN", "starting_structure": "a calculated one from the Materials Project"}, "ground_state": {"method": "r²SCAN", "program": "dft", "energy_above_hull_meV_per_atom": 12, "magnetic_order": "ferrimagnetic"}, "notes_on_the_results": {"notes": ["The plasma frequency is 1.31 eV in the ab plane and 1.13 along c, with a root mean square of 1.25.", "The resistivity times λ is 46.6 × 10⁻¹⁶ Ω m² in the ab plane and 58.4 along c, with a harmonic mean of 50.0.", "The mean plasma frequency is 1.18 eV for the majority spin and 0.42 eV for the minority spin, which add in squares. In these sums the two spins have 0.47 and 0.02 states per eV and atom, with root-mean-square velocities of 1.43 and 2.39 × 10⁵ m/s. With one relaxation time, the current's spin polarisation is 78%, in favour of the majority spin.", "The remaining notes are on the crystal's structure and ground state.", "The crystal lies 12 meV per atom above another structure of this formula, one from the Materials Project in space group Pnma.", "The ground state's moments on uranium are the spins alone, without the orbital moments that spin–orbit coupling brings. The real moments on uranium, and their order, may be quite different, and in many such metals they vanish."]}, "run_times": {"this_property": ["r²SCAN single point with band energies (6 atoms, 1,008 k-points, bands at 64 k-points, spin-polarised): 31 s on 4 vCPUs (AMD EPYC).", "r²SCAN single point with band energies, 7 runs (6 atoms, 1,008 k-points, spin-polarised): from 12 s (bands at 180 k-points) to 17 s (bands at 480 k-points) on 16 vCPUs, summing to 1.8 min.", "BoltzTraP2, band interpolation and Boltzmann transport, 4 runs (6 atoms, 13 bands): from 5 s (64 irreducible k-points) to 11 s (960 irreducible k-points) on 4 vCPUs (AMD EPYC), summing to 27 s.", "Together these used 33 vCPU-minutes."]}}